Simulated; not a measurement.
{"formula": "ZnMoO4", "space_group": "C2/m", "property": "phonon spectrum", "method": {"name": "harmonic phonons by finite displacements in r²SCAN", "program": "Our DFT code for the forces and phonopy 4.13 for the interpolation, with our own scripts for the force constants and sums", "known_error": "In our tests of r²SCAN, 11 of 136 crystals with a measured structure had an imaginary mode, and in 7 crystals whose lowest mode was at 20i to 73i cm⁻¹, VASP's lay within 9 cm⁻¹ of it."}, "notes": ["The force constants are from frozen waves at 6 distinct wavevectors, on a superlattice that is at least 13 Å across.", "The LO–TO splitting is from Born charges and ε∞ found by perturbation theory in our DFT code with r²SCAN.", "The optical frequencies at Γ are without the shift of the longitudinal modes.", "The zone's boundary is listed only where a wave doubles the cell.", "The dispersion's lines are in the reciprocal axes of the conventional cell, and run from Γ up to the wave that doubles the primitive cell. A point with * is interpolated, which is least sure for the lowest branches, and can make a real mode imaginary. At ζ = 0 the longitudinal modes have their shift for that direction.", "A negative frequency is an imaginary one.", "Wavevectors q are in the reciprocal axes of the conventional cell.", "The remaining notes are on the crystal's structure and ground state.", "In a wide-gap oxide of Ti, V, Nb, Ta, Mo or W, the gap in r²SCAN is typically 0 to 15% below the measured edge of absorption, by our tests."], "caution": "Some of these results are doubtful; see the notes after them.", "values": {"has_imaginary_modes": true, "most_imaginary_frequency_cm-1": -40, "most_imaginary_at": "q = (1, 0, 1/2)", "highest_frequency_cm-1": 1013, "optical_frequencies_at_gamma_cm-1": [13, 59, 70, 78, 79, 80, 94, 104, 105, 114, 127, 131, 135, 150, 151, 152, 153, 153, 165, 168, 192, 194, 201, 204, 213, 224, 229, 231, 245, 252, 256, 264, 273, 275, 280, 291, 292, 296, 303, 324, 327, 336, 338, 341, 348, 352, 366, 367, 372, 373, 393, 405, 419, 699, 732, 742, 790, 799, 834, 858, 866, 893, 896, 934, 936, 949, 960, 966, 977], "highest_longitudinal_frequency_at_gamma_cm-1": 1012, "frequencies_at_zone_boundary_cm-1": {"q = (1, 0, 1/2)": [-40, 37, 50, 60, 74, 74, 86, 90, 103, 115, 116, 118, 122, 131, 132, 136, 138, 139, 161, 167, 171, 173, 178, 178, 184, 187, 204, 206, 207, 212, 218, 220, 224, 262, 264, 281, 295, 299, 306, 307, 314, 318, 326, 334, 340, 345, 355, 356, 360, 367, 379, 380, 382, 391, 406, 408, 697, 698, 741, 770, 825, 836, 853, 871, 879, 880, 940, 958, 962, 967, 982, 1000], "q = (1, 0, 0)": [-22, 58, 66, 78, 82, 85, 95, 97, 97, 105, 109, 118, 118, 127, 129, 143, 143, 154, 158, 163, 164, 172, 176, 176, 181, 189, 191, 191, 205, 218, 221, 246, 249, 249, 265, 286, 288, 293, 304, 308, 315, 319, 319, 320, 320, 328, 338, 345, 352, 374, 375, 389, 391, 395, 413, 418, 694, 742, 754, 771, 797, 847, 856, 862, 871, 894, 939, 957, 964, 969, 973, 1010], "q = (0, 0, 1/2)": [41, 52, 52, 56, 59, 74, 74, 95, 98, 100, 113, 122, 123, 124, 131, 138, 148, 156, 164, 168, 176, 185, 187, 191, 192, 200, 201, 203, 214, 220, 228, 237, 242, 250, 256, 274, 275, 278, 290, 293, 297, 308, 321, 329, 329, 339, 348, 349, 351, 356, 378, 380, 382, 388, 414, 428, 727, 730, 742, 790, 813, 829, 863, 884, 891, 907, 940, 945, 957, 970, 973, 977], "q = (1/2, 1/2, 0)": [45, 50, 56, 62, 69, 70, 82, 95, 99, 104, 107, 120, 121, 124, 133, 134, 147, 147, 154, 160, 167, 174, 181, 182, 186, 194, 195, 198, 206, 214, 223, 249, 252, 258, 272, 279, 280, 287, 292, 299, 305, 308, 319, 321, 333, 338, 349, 353, 359, 361, 367, 372, 389, 400, 415, 420, 714, 725, 746, 793, 816, 829, 859, 866, 886, 893, 932, 944, 960, 964, 982, 1008], "q = (1/2, 1/2, 1/2)": [47, 48, 67, 67, 76, 80, 84, 85, 93, 95, 105, 115, 118, 124, 136, 145, 152, 156, 159, 162, 170, 176, 184, 185, 193, 199, 201, 203, 210, 217, 226, 226, 244, 255, 260, 264, 283, 290, 290, 298, 309, 319, 322, 328, 336, 342, 347, 349, 364, 367, 372, 376, 388, 393, 408, 410, 701, 707, 766, 796, 810, 835, 858, 871, 883, 885, 938, 956, 960, 966, 982, 991]}, "dispersion_cm-1": {"(ζ, 0, 0)": {"ζ = 0": [0, 0, 0, 13, 59, 70, 78, 79, 80, 94, 104, 105, 114, 127, 132, 135, 150, 151, 153, 153, 165, 165, 168, 192, 201, 204, 208, 213, 224, 231, 245, 248, 252, 260, 264, 273, 278, 280, 291, 294, 296, 308, 324, 327, 336, 341, 342, 348, 352, 366, 372, 372, 373, 393, 419, 424, 727, 732, 742, 790, 805, 834, 858, 870, 893, 896, 936, 949, 957, 960, 977, 1005], "ζ = 1/2*": [36, 42, 53, 58, 71, 76, 85, 90, 94, 99, 112, 115, 120, 122, 125, 133, 137, 146, 157, 159, 170, 171, 176, 183, 189, 194, 202, 205, 213, 218, 229, 243, 253, 255, 258, 278, 280, 293, 298, 299, 302, 314, 325, 330, 339, 341, 344, 344, 354, 356, 370, 376, 386, 392, 414, 425, 712, 743, 743, 782, 800, 842, 856, 867, 883, 895, 939, 955, 958, 964, 973, 1008], "ζ = 1": [-22, 58, 66, 78, 82, 85, 95, 97, 97, 105, 109, 118, 118, 127, 129, 143, 143, 154, 158, 163, 164, 172, 176, 176, 181, 189, 191, 191, 205, 218, 221, 246, 249, 249, 265, 286, 288, 293, 304, 308, 315, 319, 319, 320, 320, 328, 338, 345, 352, 374, 375, 389, 391, 395, 413, 418, 694, 742, 754, 771, 797, 847, 856, 862, 871, 894, 939, 957, 964, 969, 973, 1010]}, "(0, ζ, 0)": {"ζ = 0": [0, 0, 0, 13, 59, 70, 78, 79, 80, 94, 104, 105, 115, 127, 131, 135, 150, 152, 153, 153, 160, 165, 192, 192, 194, 201, 213, 213, 224, 229, 231, 245, 256, 260, 264, 275, 280, 282, 291, 292, 296, 303, 324, 327, 338, 338, 341, 350, 352, 366, 367, 372, 373, 405, 419, 430, 699, 732, 742, 799, 807, 834, 858, 866, 893, 896, 934, 936, 960, 966, 977, 1012], "ζ = 1/2*": [31, 51, 53, 66, 73, 75, 79, 87, 96, 104, 108, 110, 112, 128, 132, 136, 140, 149, 154, 158, 171, 172, 184, 184, 192, 194, 198, 201, 215, 217, 218, 245, 256, 262, 271, 271, 283, 289, 293, 296, 302, 304, 316, 327, 335, 343, 347, 355, 357, 360, 362, 373, 392, 402, 412, 423, 696, 735, 744, 797, 808, 833, 856, 867, 884, 887, 944, 945, 960, 965, 975, 1012], "ζ = 1": [-22, 58, 66, 78, 82, 85, 95, 97, 97, 105, 109, 118, 118, 127, 129, 143, 143, 154, 158, 163, 164, 172, 176, 176, 181, 189, 191, 191, 205, 218, 221, 246, 249, 249, 265, 286, 288, 293, 304, 308, 315, 319, 319, 320, 320, 328, 338, 345, 352, 374, 375, 389, 391, 395, 413, 418, 694, 742, 754, 771, 797, 847, 856, 862, 871, 894, 939, 957, 964, 969, 973, 1010]}, "(0, 0, ζ)": {"ζ = 0": [0, 0, 0, 13, 59, 70, 78, 79, 80, 94, 104, 105, 114, 127, 132, 135, 150, 151, 153, 153, 165, 165, 168, 192, 197, 204, 212, 213, 224, 231, 237, 245, 252, 260, 264, 273, 275, 280, 291, 292, 296, 303, 324, 327, 336, 341, 347, 348, 352, 366, 369, 372, 373, 393, 419, 434, 732, 732, 742, 790, 804, 834, 858, 893, 896, 896, 936, 949, 960, 966, 974, 977], "ζ = 1/8*": [-14, 16, 31, 38, 60, 69, 77, 83, 83, 91, 102, 105, 111, 129, 131, 137, 148, 151, 154, 159, 164, 168, 171, 191, 197, 205, 209, 216, 225, 229, 235, 243, 252, 255, 264, 272, 274, 280, 290, 293, 297, 303, 323, 328, 338, 342, 348, 350, 351, 365, 368, 372, 374, 393, 418, 433, 731, 732, 742, 790, 804, 834, 859, 890, 895, 900, 936, 948, 959, 967, 974, 977], "ζ = 1/4*": [17, 31, 44, 63, 69, 73, 75, 81, 89, 91, 100, 107, 118, 127, 130, 137, 151, 151, 162, 167, 168, 170, 178, 190, 195, 204, 206, 217, 224, 230, 230, 236, 247, 251, 260, 271, 274, 279, 290, 294, 296, 304, 321, 330, 342, 342, 344, 351, 351, 361, 369, 376, 376, 392, 416, 432, 730, 731, 742, 790, 807, 833, 860, 886, 894, 904, 938, 947, 958, 968, 974, 977], "ζ = 1/2": [41, 52, 52, 56, 59, 74, 74, 95, 98, 100, 113, 122, 123, 124, 131, 138, 148, 156, 164, 168, 176, 185, 187, 191, 192, 200, 201, 203, 214, 220, 228, 237, 242, 250, 256, 274, 275, 278, 290, 293, 297, 308, 321, 329, 329, 339, 348, 349, 351, 356, 378, 380, 382, 388, 414, 428, 727, 730, 742, 790, 813, 829, 863, 884, 891, 907, 940, 945, 957, 970, 973, 977]}}, "density_of_states": {"bin_width_cm-1": 100, "percent_of_modes": [13, 24, 18, 20, 3, 0, 0, 5, 8, 8, 1], "percent_imaginary": 0.1}, "mean_frequency_cm-1": null, "zero_point_energy_meV_per_atom": null, "vibrational_entropy_J_per_K_mol_atoms": null, "isochoric_heat_capacity_J_per_K_mol_atoms": null}, "measured": ["Measured on ZnMoO4 (P2/c): highest zone-centre phonon 878 cm⁻¹ (powder, FT-Raman)."], "structure": {"cell": {"a": 10.301, "b": 9.296, "c": 7.025, "beta": 107.1}, "sites": [["Zn", "4g", 0, 0.1811, 0], ["Zn", "4i", 0.2025, 0, 0.3574], ["Mo", "4h", 0, 0.2496, 0.5], ["Mo", "4i", 0.2695, 0, 0.904], ["O", "4i", 0.141, 0, 0.0393], ["O", "4i", 0.1982, 0, 0.6435], ["O", "8j", 0.0414, 0.1526, 0.3026], ["O", "8j", 0.1347, 0.3444, 0.029], ["O", "8j", 0.1418, 0.3553, 0.6091]], "relaxed_in": "r²SCAN", "starting_structure": "a guess, made by putting other elements into another crystal's structure, and relaxing or resizing it with learned potentials"}, "ground_state": {"method": "r²SCAN", "program": "our DFT code", "energy_above_hull_meV_per_atom": 14, "magnetic_order": "none"}, "notes_on_the_results": {"notes": ["There are imaginary modes at 2 of the 6 wavevectors that were calculated. The lowest calculated mode is 40i cm⁻¹ at q = (1, 0, 1/2). It has 95% of its kinetic energy on O. O moves furthest. So the crystal would distort at 0 K, unless zero-point motion prevents it. Heat can make such a structure stable, which harmonic phonons can't show.", "The sums over the modes don't count as values, since they need every mode to be real. With every imaginary mode, which is 0.1% of all, taken as a real one of the same size, the sums over the zone give a mean frequency of 365 cm⁻¹, a zero-point energy of 67.9 meV per atom, and at 298 K an entropy of 22.8 and a heat capacity of 18.9 J/(K·mol of atoms). The lowest gap in the spectrum runs from 446 to 694 cm⁻¹.", "The remaining notes are on the crystal's structure and ground state.", "The crystal lies 14 meV per atom above another structure of this formula, one from the Materials Project in space group P2/c.", "Another structure of this formula, a measured one (COD 1528282) in space group P-1, lies 13 meV per atom below the crystal."]}, "run_times": {"this_property": ["Our DFT code, r²SCAN single point (24 atoms, 4×4×4 k-mesh): 22 s on 4 vCPUs (AMD EPYC).", "Our DFT code, r²SCAN single point, 176 runs: from 9 s (24 atoms, 4×4×4 k-mesh) to 70 s (48 atoms, 32 k-points) on 16 vCPUs (AMD EPYC), summing to 70 min.", "Our DFT code, r²SCAN DFPT permittivity and Born charges with their ground state (24 atoms, 36 k-points, further k-points of its own for the field's response): 18 s on 16 vCPUs (AMD EPYC).", "phonopy, phonon spectrum and thermal properties from given force constants (24 atoms): 8 s on 4 vCPUs (AMD EPYC).", "phonopy, phonon density of states from given force constants (24 atoms): 3 s on 4 vCPUs (AMD EPYC).", "phonopy, phonon dispersion from given force constants (24 atoms): 2 s on 4 vCPUs (AMD EPYC).", "Together these used 19 vCPU-hours."]}}